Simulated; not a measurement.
{"material": "amorphous Co₅₅Fe₂₂B₁₅Ga₈", "nominal_atomic_percent": {"B": 15.0, "Co": 55.0, "Fe": 22.0, "Ga": 8.0}, "how_its_cells_were_made": "The learned potential PET-OMat-S 1.0 cooled 4 melts of about 100 atoms (starting temperature 2700 to 3000 K) at 75 to 82 K/ps, with its pressure corrected to DFT's, to 45% of their starting temperature, and then to 300 K in a few ps. VASP, in r²SCAN at one k-point, with collinear spin from a ferromagnetic start, then relaxed each glass's atoms and volume at 0 K. So fast a quench leaves more disorder than a real glass has, and the composition may really crystallise or unmix.", "cell": "Number 2 of 4. One cell's values scatter about the glass's.", "atoms_in_the_cell": {"B": 15, "Co": 55, "Fe": 22, "Ga": 8}, "structure": {"method": "A learned potential's quench, relaxed in r²SCAN by VASP.", "cubic_cell_side_angstrom": 10.199, "positions_angstrom": {"B": [[4.53, 8.69, 1.44], [1.96, 0.06, 9.98], [3.67, 2.54, 8.54], [7.51, 9.08, 4.4], [5.0, 4.08, 3.32], [1.23, 0.08, 3.27], [1.89, 5.66, 4.48], [0.0, 4.8, 7.81], [5.68, 1.74, 1.07], [2.72, 2.84, 7.03], [5.6, 0.3, 6.59], [7.96, 4.7, 1.78], [6.91, 5.71, 5.06], [5.38, 1.8, 8.12], [9.01, 3.55, 7.82]], "Co": [[7.08, 3.16, 8.13], [0.93, 5.72, 6.4], [5.23, 0.14, 2.2], [0.38, 9.62, 8.88], [3.81, 1.17, 6.94], [4.91, 5.21, 5.31], [5.77, 10.01, 4.67], [9.62, 5.45, 0.78], [8.02, 9.28, 8.6], [9.81, 7.41, 2.32], [7.45, 0.78, 7.29], [5.93, 1.92, 3.53], [7.7, 6.78, 1.47], [9.71, 9.3, 3.92], [4.26, 4.76, 1.47], [9.65, 1.15, 2.46], [2.88, 7.12, 5.42], [9.33, 1.58, 8.48], [2.78, 4.03, 3.38], [4.23, 5.51, 9.48], [0.54, 3.96, 4.41], [4.95, 7.24, 7.36], [2.15, 2.14, 5.15], [4.09, 2.39, 2.13], [0.53, 6.4, 8.77], [6.8, 3.78, 4.68], [0.71, 1.51, 0.52], [5.46, 9.69, 8.38], [5.59, 7.39, 4.97], [2.85, 9.47, 8.26], [1.77, 1.97, 2.78], [2.29, 4.23, 8.4], [2.77, 4.51, 5.89], [0.5, 9.43, 1.44], [7.44, 1.23, 1.82], [6.09, 2.12, 6.09], [1.22, 5.76, 2.6], [6.44, 9.15, 0.47], [3.96, 8.61, 3.51], [0.27, 7.06, 4.72], [2.81, 10.08, 1.68], [6.33, 5.66, 3.12], [5.08, 3.03, 9.89], [1.77, 9.56, 5.11], [1.89, 1.71, 8.7], [6.2, 8.15, 2.89], [6.65, 7.36, 9.02], [0.01, 1.42, 4.71], [3.15, 7.19, 1.47], [4.25, 8.08, 9.62], [8.58, 2.49, 6.06], [9.01, 5.41, 3.32], [0.65, 3.21, 6.81], [8.52, 5.24, 8.78], [6.39, 3.53, 1.86]], "Fe": [[3.53, 0.7, 3.92], [1.73, 8.12, 3.18], [6.79, 1.17, 9.58], [3.83, 6.18, 3.42], [4.05, 0.76, 9.98], [5.42, 6.81, 1.04], [6.67, 5.66, 7.14], [8.83, 4.88, 5.87], [1.9, 5.42, 0.35], [6.79, 8.62, 6.55], [0.38, 3.62, 1.89], [8.4, 3.01, 0.37], [8.16, 9.18, 2.27], [4.8, 4.01, 7.48], [9.13, 9.57, 6.17], [8.87, 0.24, 0.23], [4.3, 2.9, 4.96], [8.54, 3.1, 3.32], [7.9, 0.92, 4.45], [8.13, 7.23, 4.67], [2.64, 3.06, 0.45], [0.31, 3.61, 9.49]], "Ga": [[6.54, 4.91, 9.93], [2.82, 6.45, 7.8], [3.99, 9.09, 6.04], [8.78, 7.16, 7.27], [0.92, 0.74, 6.87], [9.19, 7.77, 10.07], [1.01, 8.16, 6.95], [1.75, 7.97, 10.02]]}}, "density": {"method": "The volume that VASP's r²SCAN gave after the learned potential's quench.", "known_error": "Against 31 measured amorphous metals it was 3% high on average, and its root-mean-square error in a change was 9%.", "g_per_cm3": 8.12}}